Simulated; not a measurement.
{"formula": "SrLaAuSe2S", "space_group": "Cmcm", "property": "electronic permittivity and Born charges", "method": {"name": "HSE06 perturbation theory, with the ions held, on the structure from r²SCAN+rVV10", "program": "dft", "known_error": "In our tests of HSE06 on 19 crystals without moments, the electronic permittivity was typically 2% from the measured one, and at worst 35% too low."}, "notes": ["The indices and the reflectance, at normal incidence, hold well below the gap and above the vibrations, and the polarisability is by Clausius and Mossotti's relation. A single permittivity is a mean over directions, and the single index and the reflectance follow from the mean electronic permittivity. The principal indices are listed lowest first, and the birefringence is their spread.", "Tensors have x along a and y in the plane of a and b, and a Born tensor is that of the atom at its site's listed position, with a row for each direction of the field.", "The structure's stability wasn't tested in HSE06.", "The values leave out spin–orbit coupling.", "The remaining notes are on the crystal's structure and ground state.", "The gap in r²SCAN+rVV10 is typically 20 to 30% too narrow, by our tests."], "caution": "Some of these results are doubtful; see the notes after them.", "values": {"electronic_permittivity": 6.83, "refractive_index": 2.61, "principal_refractive_indices": [2.549, 2.625, 2.662], "birefringence": 0.113, "reflectance_below_the_gap": 0.199, "electronic_polarisability_Å3_per_formula_unit": 24.3, "electronic_permittivity_tensor": [[7.09, 0, 0], [0, 6.5, 0], [0, 0, 6.89]], "born_charges_e": [{"site": "Sr", "mean": 2.9, "tensor": [[2.73, 0, 0], [0, 3.32, 0], [0, 0, 2.66]]}, {"site": "La", "mean": 3.82, "tensor": [[4.31, 0, 0], [0, 2.63, 0.7], [0, 0.53, 4.53]]}, {"site": "Au", "mean": 0.66, "tensor": [[0.86, 0, 0], [0, 0.78, 0], [0, 0, 0.33]]}, {"site": "Se", "mean": -2.34, "tensor": [[-2.54, 0, 0], [0, -2.23, 0.23], [0, 0.33, -2.26]]}, {"site": "S", "mean": -2.7, "tensor": [[-2.82, 0, 0], [0, -2.27, 0], [0, 0, -3.0]]}]}, "structure": {"cell": {"a": 4.209, "b": 13.619, "c": 10.739}, "sites": [["Sr", "4c", 0, 0.2572, 0.25], ["La", "4a", 0, 0, 0], ["Au", "4c", 0, 0.5266, 0.25], ["Se", "8f", 0, 0.3492, 0.5653], ["S", "4c", 0, 0.9156, 0.25]], "relaxed_in": "r²SCAN+rVV10", "starting_structure": "a calculated one from the Open Quantum Materials Database"}, "ground_state": {"method": "r²SCAN+rVV10", "program": "dft", "energy_above_hull_meV_per_atom": 78, "magnetic_order": "none"}, "notes_on_the_results": {"notes": ["Those differ slightly, which adds to the error of any difference between the runs, and can by itself fail a check.", "The field's first k-mesh was too coarse, so HSE06's response is from a finer one."]}, "run_times": {"this_property": ["HSE06 single point (12 atoms, 20 k-points): 18 s on 16 vCPUs (AMD EPYC).", "HSE06 DFPT permittivity and Born charges with their ground state (12 atoms, 20 k-points): 16 min on 16 vCPUs (AMD EPYC).", "r²SCAN DFPT permittivity and Born charges with their ground state (12 atoms, 20 k-points): 1.9 min on 4 vCPUs (AMD EPYC).", "r²SCAN DFPT permittivity and Born charges with their ground state (12 atoms, 81 k-points, further k-points of its own for the field's response): 72 s on 16 vCPUs (AMD EPYC).", "HSE06 DFPT permittivity and Born charges with their ground state (12 atoms, 81 k-points, further k-points of its own for the field's response): 5.0 min on 32 vCPUs (Intel Xeon).", "Together these used 7.4 vCPU-hours."]}}